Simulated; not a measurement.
{"formula": "Ag2CuAsSe4", "space_group": "I-4", "property": "electric field gradients and quadrupole couplings", "method": {"name": "r²SCAN+rVV10", "program": "dft", "known_error": "These runs use's own PAW data, which differ from the ground state's."}, "notes": ["The gradients are for atoms at rest. Vzz is the tensor's principal value of largest size. A coupling is the size of eQVzz/h, for the isotope's tabulated quadrupole moment Q (Stone, IAEA, INDC(NDS)-0833, 2021). A site's number counts its element's sites in the structure's order.", "The remaining notes are on the crystal's structure and ground state.", "r²SCAN+rVV10 puts Cu's and Ag's filled d levels too high, so such a compound's gap is typically 0.6 to 1.1 eV too narrow, and can close."], "caution": "Some of these results are doubtful; see the notes after them.", "structure": {"cell": {"a": 5.952, "c": 10.804}, "sites": [["Ag", "2a", 0, 0, 0], ["Ag", "2c", 0, 0.5, 0.25], ["Cu", "2b", 0, 0, 0.5], ["As", "2d", 0, 0.5, 0.75], ["Se", "8g", 0.2141, 0.2526, 0.6219]], "relaxed_in": "r²SCAN+rVV10", "starting_structure": "a calculated one from the Alexandria database"}, "values": {"sites": {"Ag1": {"Vzz_1e21_V_per_m2": 1.58, "asymmetry": 0.0}, "Ag2": {"Vzz_1e21_V_per_m2": 8.3, "asymmetry": 0.0}, "Cu": {"Vzz_1e21_V_per_m2": -1.34, "asymmetry": 0.0, "Vzz_axis": "along c", "isotope": "63Cu", "quadrupole_coupling_size_MHz": 7.11, "highest_NQR_line_MHz": 3.56}, "As": {"Vzz_1e21_V_per_m2": 0.55, "asymmetry": 0.0, "isotope": "75As", "quadrupole_coupling_size_MHz": 4.1, "highest_NQR_line_MHz": 2.05}, "Se": {"Vzz_1e21_V_per_m2": 43.6, "asymmetry": 0.07}}}, "ground_state": {"method": "r²SCAN+rVV10", "program": "dft", "energy_above_hull_meV_per_atom": 34, "magnetic_order": "none"}, "notes_on_the_results": {"notes": ["By Löwdin's projections in the DFT code, Cu's d orbitals hold 9.75 electrons, and dxy + dx²−y² − (dxz + dyz)/2 − dz² is −0.03, with z along the axis of Vzz. These counts move charge from anions to cations, so they compare only between sites with like neighbours, and to about 0.03 electron. A positive imbalance makes Vzz more positive, but uneven p orbitals, which aren't counted, often outweigh it.", "At Ag1, Ag2, As and Se, a coarser mesh of k-points may change the gradient by up to a quarter, or by 0.04 × 10²¹ V/m² where it is small."]}, "run_times": {"this_property": ["r²SCAN+rVV10 single point with electric field gradients (8 atoms, 2,000 k-points): 2.8 min on 4 vCPUs (Intel Xeon).", "r²SCAN+rVV10 single point with electric field gradients on a coarser k-mesh as a check (8 atoms, 972 k-points): 95 s on 4 vCPUs (Intel Xeon).", "r²SCAN+rVV10 single point (8 atoms, 432 k-points): 38 s on 4 vCPUs (AMD EPYC).", "Together these used 20 vCPU-minutes."]}}